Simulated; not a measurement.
{"formula": "Li7O2Br3", "space_group": "I4/mmm", "property": "electric field gradients and quadrupole couplings", "method": {"name": "r²SCAN", "program": "dft", "known_error": "In our tests on 74 crystals, 83 quadrupole couplings of various elements lay typically 10% from the measured ones, and within 25% four times in five, though small ones can be far off."}, "notes": ["The gradients are for atoms at rest. Vzz is the tensor's principal value of largest size. A coupling is the size of eQVzz/h, for the isotope's tabulated quadrupole moment Q (Stone, IAEA, INDC(NDS)-0833, 2021). A site's number counts its element's sites in the structure's order.", "The remaining notes are on the crystal's structure and ground state.", "The gap in r²SCAN is typically 20 to 30% too narrow, by our tests."], "values": {"sites": {"Li1": {"Vzz_1e21_V_per_m2": -0.6, "asymmetry": 0.0, "isotope": "7Li", "quadrupole_coupling_size_MHz": 0.58, "highest_NQR_line_MHz": 0.29}, "Li2": {"Vzz_1e21_V_per_m2": -0.34, "asymmetry": 0.0, "isotope": "7Li", "quadrupole_coupling_size_MHz": 0.333, "highest_NQR_line_MHz": 0.166}, "Li3": {"Vzz_1e21_V_per_m2": -0.6, "asymmetry": 0.0, "isotope": "7Li", "quadrupole_coupling_size_MHz": 0.582, "highest_NQR_line_MHz": 0.291}, "O": {"Vzz_1e21_V_per_m2": -0.3, "asymmetry": 0.0, "isotope": "17O", "quadrupole_coupling_size_MHz": 0.187, "highest_NQR_line_MHz": 0.056}, "Br1": {"Vzz_1e21_V_per_m2": 0.65, "asymmetry": 0.0, "Vzz_axis": "along c", "isotope": "79Br", "quadrupole_coupling_size_MHz": 4.83, "highest_NQR_line_MHz": 2.41}, "Br2": {"Vzz_1e21_V_per_m2": -0.43, "asymmetry": 0.0, "Vzz_axis": "along c (towards a neighbouring Li)", "isotope": "79Br", "quadrupole_coupling_size_MHz": 3.2, "highest_NQR_line_MHz": 1.6}}}, "structure": {"cell": {"a": 3.931, "c": 21.619}, "sites": [["Li", "2a", 0, 0, 0], ["Li", "4e", 0, 0, 0.1785], ["Li", "8g", 0, 0.5, 0.0923], ["O", "4e", 0, 0, 0.0912], ["Br", "2b", 0, 0, 0.5], ["Br", "4e", 0, 0, 0.3119]], "relaxed_in": "r²SCAN", "starting_structure": "a calculated one from the Materials Project"}, "ground_state": {"method": "r²SCAN", "program": "dft", "energy_above_hull_meV_per_atom": 23, "magnetic_order": "none"}, "notes_on_the_results": {"notes": ["By Löwdin's projections, Br1's p orbital along the axis of Vzz holds 1.89 electrons, and the two across it 1.89 each on average; Br2's p orbital along the axis of Vzz holds 1.90 electrons, and the two across it 1.90 each on average. These counts move charge from anions to cations, so they compare only between sites with like neighbours, and to about 0.03 electron. In our tests an imbalance of under 0.2 electron followed the gradient poorly."]}, "run_times": {"this_property": ["r²SCAN single point with electric field gradients (12 atoms, 256 k-points): 6 s on 4 vCPUs (AMD EPYC).", "r²SCAN single point (12 atoms, 256 k-points): 10 s on 4 vCPUs (AMD EPYC).", "Together these used 64 vCPU-seconds."]}}